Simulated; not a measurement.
{"formula": "SrPt3Rh4O12", "space_group": "Im-3", "property": "relaxed structure and formation energy", "method": {"name": "r²SCAN", "program": "dft", "known_error": "On oxides and halides in our tests, it missed measured formation enthalpies by 0.07 eV per atom and volumes by 1% on average. Its competing phases and elements may have used any of our builds. Put on one zero, their energies agreed within 0.13 meV per atom in nine of ten, but about one magnetic run in fifty ended in another state."}, "notes": ["A learned potential took the relaxation's first steps, and DFT finished it. No distortion of lower symmetry was looked for, except any that an order of spins or orbitals brings, so the crystal may be unstable against one.", "The values with spin–orbit coupling rest on a further run, with no atom moved and the spins started along c. All the others leave it out.", "The hull is built from a list of measured and predicted phases of these elements, in the same method. Most of those were relaxed by a learned potential and then loosely by DFT, which in a few left the potential's cell as it was.", "In our tests the cohesive energies of 22 transition metals missed by 0.4 eV per atom on average, and a compound carries its elements' errors in proportion.", "The states at the Fermi level are averaged over about 0.1 eV.", "The formation energy is relative to fcc Sr (ferromagnetic in r²SCAN, unlike the real metal; the moments lower that metal by about 8 meV per Sr atom), fcc Pt, fcc Rh and O₂ molecules.", "Our list of phases has no other structure of this formula, so none was compared.", "Without a U, r²SCAN can turn an insulating oxide or halide with moments into a metal.", "r²SCAN can give a metal moments that are too large, or that the real one lacks, and can choose the wrong order."], "values": {"formation_energy_eV_per_atom": -1.039, "energy_above_hull_meV_per_atom": 41, "cohesive_energy_eV_per_atom": 4.77, "band_gap_eV": 0.0, "states_at_fermi_level_per_eV_per_atom": 0.27, "unenhanced_sommerfeld_coefficient_mJ_per_K2_per_mol_of_atoms": 0.64, "density_g_per_cm3": 9.66, "volume_Å3_per_atom": 10.97, "magnetic_order": "ferromagnetic", "kind_of_order_is_decided_in_this_method": true, "net_moment_μB_per_formula_unit": 1.7, "formation_energy_with_spin_orbit_eV_per_atom": -1.043, "band_gap_with_spin_orbit_eV": 0.0, "states_at_fermi_level_with_spin_orbit_per_eV_per_atom": 0.3, "dimensions_of_bonding": 3, "is_polar": false, "nearest_neighbours_Å": {"Pt–O": 1.96, "Rh–O": 2.04, "Sr–O": 2.7}, "neighbours": {"Sr": "12 O at 2.70 Å [SrO₁₂ icosahedron]", "Pt": "4 O at 1.96 Å [PtO₄ square, angles 85 to 95°]", "Rh": "6 O at 2.04 Å [RhO₆ octahedron]", "O": "1 Pt at 1.96 Å, 2 Rh at 2.04 Å and 1 Sr at 2.70 Å"}, "shortest_distances_of_other_pairs_Å": {"Sr–Rh": 3.29, "Pt–Rh": 3.29, "Sr–Pt": 3.8, "Pt–Pt": 3.8, "Rh–Rh": 3.8}, "lowest_mixture_of_other_formulas": [{"formula": "RhO2", "space_group": "P4_2/mnm", "share_of_atoms": 0.6, "formation_energy_eV_per_atom": -0.956, "structure_is_from": "the Materials Project"}, {"formula": "SrPt2O4", "space_group": "P-1", "share_of_atoms": 0.35, "formation_energy_eV_per_atom": -1.447, "structure_is_by_analogy": true}, {"formula": "Pt", "share_of_atoms": 0.05}], "energy_above_that_mixture_meV_per_atom": 41}, "structure": {"cell": {"a": 7.598}, "sites": [["Sr", "2a", 0, 0, 0], ["Pt", "6b", 0, 0.5, 0.5], ["Rh", "8c", 0.25, 0.25, 0.25], ["O", "24g", 0, 0.1736, 0.3096]], "relaxed_in": "r²SCAN", "before_relaxation": {"source": "a calculated one from the Alexandria database", "space_group": "Im-3", "cell": {"a": 7.701}, "sites": [["Sr", "2a", 0, 0, 0], ["Pt", "6b", 0, 0.5, 0.5], ["Rh", "8c", 0.25, 0.25, 0.25], ["O", "24g", 0, 0.1723, 0.3088]]}}, "notes_on_the_results": {"notes": ["Through its 12 O, Sr shares faces with 8 Rh, and edges with 6 Pt. Through its 4 O, Pt shares edges with 2 Sr, and corners with 8 Rh. Through its 6 O, Rh shares faces with 2 Sr, and corners with 6 Pt and 6 Rh (Rh–O–Rh 138°)."]}, "run_times": {"relaxation_and_ground_state": ["The learned potential PET-MAD, first guess at the structure, which DFT may not use (20 atoms): 9 s on 4 vCPUs (Intel Xeon).", "r²SCAN single point, 6 runs (20 atoms): from 17 s (4×4×4 k-mesh, spin-polarised) to 32 s (108 k-points, spin-polarised, light settings) on 4 vCPUs (Intel Xeon), summing to 2.5 min.", "r²SCAN single point, 9 runs (spin-polarised): from 9 s (20 atoms, 5×5×5 k-mesh, light settings) to 8.1 min (40 atoms, 256 k-points) on 16 vCPUs, summing to 12 min.", "r²SCAN relaxation, 2 runs (spin-polarised, 5 steps): 15 s (20 atoms, 6×6×6 k-mesh) and 8.9 min (40 atoms, 256 k-points) on 16 vCPUs (Intel Xeon).", "r²SCAN single point with band energies (20 atoms, 8×8×8 k-mesh, bands at 57 k-points, spin-polarised): 12 s on 16 vCPUs (AMD EPYC).", "r²SCAN single point with density of states (20 atoms, 5×5×5 k-mesh, 10×10×10 k-mesh for the density of states, spin-polarised): 12 s on 16 vCPUs (AMD EPYC).", "r²SCAN+SOC single point with density of states (20 atoms, 5×5×5 k-mesh, 10×10×10 k-mesh for the density of states): 77 s on 16 vCPUs (AMD EPYC).", "Together these used 6.3 vCPU-hours."]}}